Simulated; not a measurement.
{"formula": "AlBr3", "space_group": "P2_1/c", "property": "relaxed structure and ground state", "method": {"name": "AM05", "program": "VASP 6.6.1", "in_general": "The crystal is relaxed with density functional theory in VASP, a plane-wave PAW code, using AM05, a GGA functional, with spin. DFT starts from a learned potential's guess (PET-MAD or PET-OMat) where that lies near the starting structure, and from the starting structure too where the guess goes far. A few collinear magnetic orders are tried wherever a moment survives, and the relaxation keeps the starting symmetry unless such an order lowers it. All this is at 0 K, for perfectly ordered crystals, without zero-point energy, spin–orbit coupling, a Hubbard U or long-range dispersion forces. VASP gives the energies, forces and stresses, and our own optimiser moves the atoms and the cell, with the stress corrected for the finite cutoff."}, "caution": "Some of these results are doubtful; see the notes after them.", "values": {"volume_Å3_per_atom": 112.29, "density_g_per_cm3": 0.99, "formation_energy_eV_per_atom": -1.086, "band_gap_eV": 4.87, "least_direct_gap_eV": 4.87, "magnetic_order": "none"}, "structure": {"cell": {"a": 9.769, "b": 11.304, "c": 16.365, "beta": 96.21}, "sites": [["Al", "4e", 0.1366, 0.0539, 0.058], ["Br", "4e", 0.0999, 0.5141, 0.4161], ["Br", "4e", 0.1757, 0.2506, 0.5611], ["Br", "4e", 0.2795, 0.5702, 0.6324]], "relaxed_in": "AM05", "starting_structure": "a measured one from the Crystallography Open Database", "before_relaxation": {"space_group": "P2_1/c", "cell": {"a": 7.525, "b": 7.095, "c": 10.301, "beta": 96.45}, "sites": [["Al", "4e", 0.1975, 0.0918, 0.0508], ["Br", "4e", 0.0815, 0.5686, 0.3537], ["Br", "4e", 0.2499, 0.1075, 0.5096], ["Br", "4e", 0.4007, 0.5847, 0.6676]]}}, "measured": ["The calculation began from the structure of COD 1557154 (Acta Chemica Scandinavica, 1997, doi:10.3891/acta.chem.scand.51-0442)."], "notes_on_the_results": {"notes": ["Relaxed AlBr₃: space group P2_1/c, 16 atoms in the primitive cell, 112.29 Å³ per atom, 0.99 g/cm³", "Neighbours: Al has 4 Br (2 at 2.24, 1 at 2.43 and 1 at 2.44 Å) [AlBr₄ tetrahedron, angles 94 to 121°]. Br1 has 2 Al at 2.43 and 2.44 Å (86° apart). Br2 has 1 Al at 2.24 Å. Br3 has 1 Al at 2.24 Å. The shortest Al–Al distance is 3.33 Å.", "The strongest bonds, judged by their lengths, form separate Al₂Br₆ groups, and the shortest contact between those is Br–Br at 6.27 Å.", "DFT ends in this structure from a learned potential's guess, which lay near the starting structure.", "Formation energy: −1.086 eV per atom, from fcc Al (space group Fm-3m) and solid Br₂ (space group Cmce).", "Magnetism: no moments survive from a start with parallel spins.", "Band gap (AM05): 4.87 eV, direct, at Γ."], "on_the_method": {"caveats": ["Its layers, chains or molecules are all but unbound in this functional, so its volume probably depends on where the relaxation stopped."]}}, "run_times": {"this_calculation": ["VASP, AM05 single point (16 atoms, 12 k-points, spin-polarised, light settings): 35 s on 32 vCPUs (AMD EPYC).", "The learned potential PET-OMat, finite-difference Hessian to precondition DFT's relaxation, 4 runs (16 atoms): 8 to 10 s each on 4 vCPUs, summing to 36 s.", "VASP, AM05 relaxation, 4 runs (16 atoms): from 13 min (12 k-points, 2 steps) to 27 min (4 k-points, 7 steps) on 32 vCPUs (AMD EPYC), summing to 82 min.", "VASP, AM05 single point with band energies (16 atoms, 6 k-points, bands at 53 k-points): 8.5 min on 32 vCPUs (AMD EPYC).", "Together these used 49 vCPU-hours."]}}